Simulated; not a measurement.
{"formula": "V3Cu2", "space_group": "I4/mmm", "property": "altermagnetism and spin splitting", "method": {"name": "r²SCAN", "program": "dft", "known_error": "Its classing of a given order agreed with a second analysis for all 137 antiferromagnets in our tests, so it is as sure as the calculated order and structure."}, "notes": ["The remaining notes are on the crystal's structure and ground state.", "r²SCAN can give a metal moments that are too large, or that the real one lacks, and can choose the wrong order."], "structure": {"cell": {"a": 3.024, "c": 13.973}, "sites": [["V", "2a", 0, 0, 0], ["V", "4e", 0, 0, 0.399], ["Cu", "4e", 0, 0, 0.2045]], "relaxed_in": "r²SCAN", "starting_structure": "a calculated one from the Open Quantum Materials Database"}, "values": {"is_altermagnet": false, "largest_spin_moment_within_a_sphere_μB": 1.24}, "ground_state": {"method": "r²SCAN", "program": "dft", "energy_above_hull_meV_per_atom": 0, "magnetic_order": "antiferromagnetic"}, "notes_on_the_results": {"notes": ["In the calculated order, spins are opposed in all of the V2–V2 pairs at 2.82 Å and in all at 3.02 Å. An element's sites are numbered as they come in the structure. The real crystal's pattern can be another.", "It isn't an altermagnet, since a translation takes one spin's atoms to the other's, which makes the two spins' bands the same at every k-point. None of the orders that were searched is one."]}}